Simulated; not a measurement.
{"formula": "Cu2SiSe3", "space_group": "Cc", "property": "point defect", "of": {"defect": "interstitial H"}, "method": {"name": "HSE06 supercell at one k-point, with the atoms held where r²SCAN left them after a search in PBEsol, and corrected for its size", "program": "VASP 6.6.1, with our DFT code for the band gap and the permittivities, and pydefect 0.10.1 for the correction", "known_error": "Hydrogen's levels were 0.09 eV from measured ones on average in eight semiconductors."}, "notes": ["Charges from +1 to −1 were calculated, in a supercell of 48 atoms whose images lie 10.2 Å apart. There, at one mean-value k-point, away from Γ, VASP relaxed twelve defect structures with PBEsol, and then, with r²SCAN, the best at each charge that the defect held. A relaxation stops, often at its first step in the second functional, once it is predicted to gain under 4 meV more in the first or 8 meV in the second, and that gain is counted. One that runs out of steps may have up to 50 meV left. The size correction (after Kumagai and Oba) uses a static permittivity of 11.2 to 13.8 by axis.", "Only its likeliest places were calculated, so a lower one may have been missed. Only the nearest neighbours are listed, so longer bonds may be left out.", "The remaining notes are on the crystal's structure and ground state.", "r²SCAN puts Cu's and Ag's filled d levels too high, so such a compound's gap is typically 0.6 to 1.1 eV too narrow, and can close."], "values": {"host_band_gap_eV": 1.4, "stable_charges": [1, -1], "transition_levels": [{"charges": "+1/-1", "above_valence_band_eV": 0.38, "below_conduction_band_eV": 1.01}]}, "structure": {"cell": {"a": 6.676, "b": 11.727, "c": 6.681, "beta": 108.48}, "sites": [["Cu", "4a", 0, 0.0867, 0], ["Cu", "4a", 0.0088, 0.2548, 0.5013], ["Si", "4a", 0.0262, 0.4151, 0.0227], ["Se", "4a", 0.3828, 0.4152, 0.1217], ["Se", "4a", 0.3876, 0.0786, 0.143], ["Se", "4a", 0.3875, 0.2418, 0.6251]], "relaxed_in": "r²SCAN", "starting_structure": "a calculated one from the Materials Project"}, "ground_state": {"method": "r²SCAN", "program": "our DFT code", "energy_above_hull_meV_per_atom": 19, "magnetic_order": "none"}, "notes_on_the_results": {"notes": ["VASP then ran HSE06 on two of the defect's structures and on the perfect cell, with the atoms held. Those are the states that were stable in r²SCAN or might become so, and the hybrid hasn't tested any other charge. The valence-band top is the perfect cell's highest level, moved by r²SCAN's step from its k-point to the true top, and the gap of 1.4 eV is HSE06's by our DFT code.", "As the Fermi level rises through the gap, the defect's charge goes from +1 to −1. (+1/−1) lies 0.38 eV above the valence-band top and 1.01 eV below the conduction-band bottom. It takes more than one electron at once (negative U), and there the charge 0 lies 0.34 eV higher by a hydrogen-like estimate.", "Counting from the valence-band top, the study from r²SCAN's energies, in the same gap, has (+1/−1) at 0.43 eV.", "At a charge of +1, it has 1 Se at 1.56 Å and 1 Cu at 1.78 Å, and one Cu atom has moved 0.7 Å away from it. At a charge of −1, it has 1 Si at 1.49 Å, and one Si atom has moved 0.9 Å towards it."]}, "run_times": {"this_property": ["Our DFT code, r²SCAN single point (12 atoms, 36 k-points): 16 s on 4 vCPUs (AMD EPYC).", "Our DFT code, HSE06 single point with band energies (12 atoms, 4×4×4 k-mesh, bands at 1 k-point): 2.0 min on 16 vCPUs (AMD EPYC).", "Our DFT code, r²SCAN single point with band energies (12 atoms, 80 k-points, bands at 4 k-points): 26 s on 4 vCPUs (AMD EPYC).", "Our DFT code, r²SCAN DFPT Γ-point phonons, permittivity and Born charges with their ground state (12 atoms, 180 k-points, 180-point k-mesh for the density and further k-points of its own for the field's response): 3.1 min on 16 vCPUs (AMD EPYC).", "pydefect, finite-size charge corrections, 14 runs: 2 to 3 s each on 4 vCPUs, summing to 31 s.", "Its runs, timed or not, include those on the perfect crystal, and the semilocal search for the defect's structures."]}}